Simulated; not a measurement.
{"formula": "CaRu2Zn2C", "space_group": "P4/mmm", "property": "plasma frequency and Fermi velocity", "method": {"name": "r²SCAN", "program": "The DFT code and BoltzTraP2 26.3.1", "known_error": "In our tests on 28 metals, its plasma frequencies missed the measured ones by 13% in the median and were mostly too high, most of all in the magnets Fe and FeSn, at 1.7 and 2.6 times the measured."}, "notes": ["BoltzTraP2 interpolated the bands from 220 irreducible k-points. The sums over the Fermi surface are at 300 K, without spin–orbit coupling. The plasma frequency is Drude's, unscreened. All electrons are taken to have one mean free path λ, which isn't calculated. Correlations that make electrons heavier are left out."], "structure": {"cell": {"a": 4.072, "c": 5.519}, "sites": [["Ca", "1a", 0, 0, 0], ["Ru", "2e", 0, 0.5, 0.5], ["Zn", "2h", 0.5, 0.5, 0.221], ["C", "1b", 0, 0, 0.5]], "relaxed_in": "r²SCAN", "starting_structure": "a calculated one from the Alexandria database"}, "values": {"plasma_frequency_eV": 3.23, "rms_fermi_velocity_1e5_m_per_s": 3.58, "resistivity_times_mean_free_path_1e-16_ohm_m2": 19.6, "lowest_plasma_frequency_eV": 2.97, "highest_plasma_frequency_eV": 3.71, "resistivity_times_mean_free_path_along_best_axis_1e-16_ohm_m2": 18.6, "resistivity_times_mean_free_path_along_worst_axis_1e-16_ohm_m2": 20.1}, "ground_state": {"method": "r²SCAN", "program": "dft", "energy_above_hull_meV_per_atom": 0, "magnetic_order": "none"}, "notes_on_the_results": {"notes": ["The plasma frequency is 2.97 eV in the ab plane and 3.71 along c, with a root mean square of 3.23. On their own k-mesh, these sums have 0.48 states per eV and atom at the Fermi level.", "The resistivity times λ is 20.1 × 10⁻¹⁶ Ω m² in the ab plane and 18.6 along c, with a harmonic mean of 19.6."]}, "run_times": {"this_property": ["r²SCAN single point with band energies, 3 runs (6 atoms, 490 k-points): from 10 s (bands at 90 k-points) to 16 s (bands at 320 k-points) on 4 vCPUs (AMD EPYC), summing to 36 s.", "BoltzTraP2, band interpolation and Boltzmann transport, 2 runs (6 atoms, 5 bands): 5 s (90 irreducible k-points) and 5 s (220 irreducible k-points) on 4 vCPUs (AMD EPYC).", "Together these used 3.1 vCPU-minutes."]}}